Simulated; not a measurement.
{"formula": "TaTe2", "space_group": "C2/m", "property": "orbital make-up of the electronic states", "method": {"name": "r²SCAN+rVV10, with Löwdin's projections of the states", "program": "our DFT code", "known_error": "In our tests on 61 crystals, our DFT code and VASP agreed within 0.05 eV on a centre and 1 point on a share nine times in ten, but another choice of orbitals often changes a share by 10 to 60% of itself, and typically moves a centre by 0.1 eV, or by 0.3 for an early metal's d and 0.7 for a metal's p."}, "notes": ["Our DFT code projects the states on free atoms' orbitals, made orthogonal by Löwdin's method, and our own script averages over energy, so counts and shares are approximate.", "A shell's centre is the mean energy of the middle 80% of its filled states, over all its element's atoms, and its marks are the means around their 10% and 90% points. Its count includes its share of the bonds, so a formally empty shell has one too.", "Energies are from the Fermi level, and states are counted down to −17 eV. A shell may have gaps between its marks, so its centre is a mean and needn't be a level. Weight in a distant band can pull a mark far out, and the centre too.", "Densities of states are of both spins, and are converged to about 5%, except beside narrow peaks and in dips. Those at the Fermi level are averaged over about 0.1 eV, so beside a steep edge they take in its tail.", "The rest of the states lies in shells that aren't named, such as most elements' outer s, or in no orbital, as between the atoms. Most metals' empty p shells aren't projected on, so their neighbours' counts and shares take in part of that weight.", "These states are calculated without spin–orbit coupling, which would split Ta 5d and Te 5p."], "structure": {"cell": {"a": 14.864, "b": 3.664, "c": 9.485, "beta": 111.48}, "sites": [["Ta", "2a", 0, 0, 0], ["Ta", "4i", 0.3612, 0, 0.71], ["Te", "4i", 0.0056, 0, 0.3061], ["Te", "4i", 0.2951, 0, 0.3807], ["Te", "4i", 0.3523, 0, 0.9854]], "relaxed_in": "r²SCAN+rVV10", "starting_structure": "a measured one from the Crystallography Open Database"}, "values": {"filled_shells": {"Ta 5d": {"electrons_per_atom": 4.1, "centre_eV": -2.56, "lower_mark_eV": null, "upper_mark_eV": -0.5}, "Te 5s": {"electrons_per_atom": 1.8, "centre_eV": -11.49, "lower_mark_eV": -12.6, "upper_mark_eV": -7.3}, "Te 5p": {"electrons_per_atom": 4.2, "centre_eV": -3.2, "lower_mark_eV": -5.4, "upper_mark_eV": -1.1}}, "states_at_the_fermi_level_per_eV_per_atom": 0.34, "mean_states_per_eV_per_atom_in_ranges_from_the_fermi_level": {"−1.5 to 0 eV": 0.55, "−0.3 to 0 eV": 0.36, "0 to 0.3 eV": 0.33, "0 to 1.5 eV": 0.4}, "shares_at_the_fermi_level_percent": {"Ta 5d": 59, "Te 5p": 37, "Te 5s": 2, "the rest": 3}, "states_at_the_fermi_level_per_eV_per_atom_of_its_element": {"Ta 5d": 0.6, "Te 5s": 0.009, "Te 5p": 0.19}}, "ground_state": {"method": "r²SCAN+rVV10", "program": "our DFT code", "energy_above_hull_meV_per_atom": 0, "magnetic_order": "none"}, "notes_on_the_results": {"notes": ["Part of Ta 5d lies far down, among the s bands, which pull its lower mark down to −7.2 eV, so that isn't given as a value.", "Within 1.5 eV of the Fermi level the density of states, per eV and atom and averaged over about 0.1 eV, is highest (0.80) at −0.65 eV. Within 1.5 eV of the Fermi level it is lowest (0.28) at +0.55 eV."]}, "run_times": {"this_property": ["Our DFT code, r²SCAN+rVV10 single point with density of states (9 atoms, 400 k-points, 2,888-point k-mesh for the density of states): 81 s on 16 vCPUs (Intel Xeon)."]}}